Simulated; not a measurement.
{"material": "amorphous Y₀.₆P₀.₄O₁.₉ on GaN", "family": "amorphous insulators on GaN and silicon carbide", "design": {"channel": "GaN", "host": "Y", "guest": "P", "share": 0.4, "nitrogen": 0}, "what": "one periodic stack of amorphous Y₀.₆P₀.₄O₁.₉ and GaN(0001), with two interfaces", "formula": "Ga120Y23H18N120O81P15", "method": "Quenched from the melt with the learned potential PET-MAD, and partly relaxed in r²SCAN with the channel's inner planes held. The barriers use this stack's line-up, HSE06 edges for the channel, and dielectric-dependent PBE0 edges for the vibrating glass. The channel is two mirrored halves, whose backs are capped with hydrogen and face each other across a gap.", "check_against_measurements": {"summary": "Barriers for holes were compared with 18 photoemission values from three groups, mostly of simple oxides on GaN. A change of insulator within one group's values was 0.63 eV off, against 1.03 eV for predicting no change, but among the metal oxides alone it was hardly better than predicting no change. Barriers for electrons failed the same check (1.6 eV off, no better than no change), and oxynitrides, the interface's own dipole and the other properties are unchecked.", "properties": {"barrier for holes": {"bar": "missed, with an error in a change of 0.63 eV, where 0.5 was allowed and predicting no change gives 1.03", "least_change_taken_as_resolved": "0.65 eV"}}, "failed": {"barrier for electrons": "an error in a change of 1.63 eV, against a bar of 0.50 and 1.60 for predicting no change"}}, "known_limit": "Against 12 measured cases on GaN and SiC, ten of this method's conduction edges were within about 0.8 eV, as often high as low. MgO's was about 3 eV too low, and that of an oxide of Al and Ti 1.5 eV too high. So a change in the barrier for electrons between insulators was no better than predicting none.", "caveats": ["By our own rule, a cell is partly crystallised if its cations' strongest Bragg peak is over half a perfect crystal's. Glassy ones have 0.15 to 0.4 of it, and some lie between.", "The hybrid's gaps of these glasses can miss those of real films by about 2 eV either way. Silica's is 9.9 eV against a measured 8.9 (Afanas'ev and Stesmans, 2000), and MgO's barriers on GaN are 2.3 eV for holes and 0.1 for electrons, against a measured 1.2 and 2.8 (Supardan and colleagues, 2019)."], "quench_ps": 13.8, "partly_crystallised": false, "strongest_bragg_peak_of_the_cations": 0.258, "barriers_ev": {"electrons": 3.497, "holes": 0.802}, "r2scan_gap_at_one_k_point_ev": 1.852, "largest_force_left_ev_angstrom": 0.064, "structure_from_learned_potential": {"lattice_angstrom": [[9.567, 5.524, 0.0], [-9.567, 5.524, 0.0], [0.0, 0.0, 47.464]], "sites_fractional": [["Ga", 0.9963, 0.4942, 0.5914], ["Ga", 0.1656, 0.8329, 0.5877], ["Ga", 0.0014, 0.0022, 0.586], ["Ga", 0.1667, 0.3282, 0.5946], ["Ga", 0.332, 0.6646, 0.5894], ["Ga", 0.3303, 0.1641, 0.5914], ["Ga", 0.5051, 0.4998, 0.5913], ["Ga", 0.6706, 0.8346, 0.5901], ["Ga", 0.4976, 0.9988, 0.5894], ["Ga", 0.6662, 0.3325, 0.5914], ["Ga", 0.8326, 0.6692, 0.5911], ["Ga", 0.8352, 0.1681, 0.5904], ["N", 0.1618, 0.6609, 0.5772], ["N", 0.3333, 0.9993, 0.5762], ["N", 0.1683, 0.1685, 0.5765], ["N", 0.3349, 0.4979, 0.5795], ["N", 0.502, 0.8327, 0.578], ["N", 0.5003, 0.3308, 0.5779], ["N", 0.6677, 0.6681, 0.5768], ["N", 0.832, 0.0025, 0.5763], ["N", 0.665, 0.1649, 0.5777], ["N", 0.832, 0.5015, 0.5787], ["N", 0.9994, 0.8317, 0.5762], ["N", 0.0035, 0.3331, 0.5778], ["Ga", 0.1653, 0.665, 0.536], ["Ga", 0.3336, 0.0009, 0.5356], ["Ga", 0.168, 0.1684, 0.536], ["Ga", 0.3332, 0.4985, 0.5372], ["Ga", 0.5007, 0.8334, 0.5362], ["Ga", 0.5001, 0.3327, 0.5367], ["Ga", 0.6667, 0.6666, 0.5361], ["Ga", 0.8325, 0.0007, 0.5355], ["Ga", 0.6666, 0.1667, 0.5363], ["Ga", 0.8332, 0.5003, 0.5368], ["Ga", 0.9996, 0.8324, 0.5353], ["Ga", 0.0014, 0.3334, 0.5368], ["N", 0.0, 0.5, 0.5229], ["N", 0.1667, 0.8333, 0.5229], ["N", 0.0, 0.0, 0.5229], ["N", 0.1667, 0.3333, 0.5229], ["N", 0.3333, 0.6667, 0.5229], ["N", 0.3333, 0.1667, 0.5229], ["N", 0.5, 0.5, 0.5229], ["N", 0.6667, 0.8333, 0.5229], ["N", 0.5, 0.0, 0.5229], ["N", 0.6667, 0.3333, 0.5229], ["N", 0.8333, 0.6667, 0.5229], ["N", 0.8333, 0.1667, 0.5229], ["Ga", 0.0, 0.5, 0.4817], ["Ga", 0.1667, 0.8333, 0.4817], ["Ga", 0.0, 0.0, 0.4817], ["Ga", 0.1667, 0.3333, 0.4817], ["Ga", 0.3333, 0.6667, 0.4817], ["Ga", 0.3333, 0.1667, 0.4817], ["Ga", 0.5, 0.5, 0.4817], ["Ga", 0.6667, 0.8333, 0.4817], ["Ga", 0.5, 0.0, 0.4817], ["Ga", 0.6667, 0.3333, 0.4817], ["Ga", 0.8333, 0.6667, 0.4817], ["Ga", 0.8333, 0.1667, 0.4817], ["N", 0.1667, 0.6667, 0.4682], ["N", 0.3333, 1.0, 0.4682], ["N", 0.1667, 0.1667, 0.4682], ["N", 0.3333, 0.5, 0.4682], ["N", 0.5, 0.8333, 0.4682], ["N", 0.5, 0.3333, 0.4682], ["N", 0.6667, 0.6667, 0.4682], ["N", 0.8333, 1.0, 0.4682], ["N", 0.6667, 0.1667, 0.4682], ["N", 0.8333, 0.5, 0.4682], ["N", 0.0, 0.8333, 0.4682], ["N", 1.0, 0.3333, 0.4682], ["Ga", 0.1667, 0.6667, 0.427], ["Ga", 0.3333, 1.0, 0.427], ["Ga", 0.1667, 0.1667, 0.427], ["Ga", 0.3333, 0.5, 0.427], ["Ga", 0.5, 0.8333, 0.427], ["Ga", 0.5, 0.3333, 0.427], ["Ga", 0.6667, 0.6667, 0.427], ["Ga", 0.8333, 1.0, 0.427], ["Ga", 0.6667, 0.1667, 0.427], ["Ga", 0.8333, 0.5, 0.427], ["Ga", 0.0, 0.8333, 0.427], ["Ga", 1.0, 0.3333, 0.427], ["N", 0.0, 0.5, 0.4135], ["N", 0.1667, 0.8333, 0.4135], ["N", 0.0, 0.0, 0.4135], ["N", 0.1667, 0.3333, 0.4135], ["N", 0.3333, 0.6667, 0.4135], ["N", 0.3333, 0.1667, 0.4135], ["N", 0.5, 0.5, 0.4135], ["N", 0.6667, 0.8333, 0.4135], ["N", 0.5, 0.0, 0.4135], ["N", 0.6667, 0.3333, 0.4135], ["N", 0.8333, 0.6667, 0.4135], ["N", 0.8333, 0.1667, 0.4135], ["Ga", 0.0, 0.5, 0.3723], ["Ga", 0.1667, 0.8333, 0.3723], ["Ga", 0.0, 0.0, 0.3723], ["Ga", 0.1667, 0.3333, 0.3723], ["Ga", 0.3333, 0.6667, 0.3723], ["Ga", 0.3333, 0.1667, 0.3723], ["Ga", 0.5, 0.5, 0.3723], ["Ga", 0.6667, 0.8333, 0.3723], ["Ga", 0.5, 0.0, 0.3723], ["Ga", 0.6667, 0.3333, 0.3723], ["Ga", 0.8333, 0.6667, 0.3723], ["Ga", 0.8333, 0.1667, 0.3723], ["N", 0.1667, 0.6667, 0.3588], ["N", 0.3333, 1.0, 0.3588], ["N", 0.1667, 0.1667, 0.3588], ["N", 0.3333, 0.5, 0.3588], ["N", 0.5, 0.8333, 0.3588], ["N", 0.5, 0.3333, 0.3588], ["N", 0.6667, 0.6667, 0.3588], ["N", 0.8333, 1.0, 0.3588], ["N", 0.6667, 0.1667, 0.3588], ["N", 0.8333, 0.5, 0.3588], ["N", 0.0, 0.8333, 0.3588], ["N", 1.0, 0.3333, 0.3588], ["H", 0.3333, 1.0, 0.3373], ["H", 0.1667, 0.1667, 0.3373], ["H", 0.3333, 0.5, 0.3373], ["H", 0.5, 0.8333, 0.3373], ["H", 0.6667, 0.6667, 0.3373], ["H", 0.6667, 0.1667, 0.3373], ["H", 0.8333, 0.5, 0.3373], ["H", 0.0, 0.8333, 0.3373], ["H", 1.0, 0.3333, 0.3373], ["Ga", 0.0056, 0.5052, 0.0015], ["Ga", 0.1636, 0.8343, 0.9968], ["Ga", 0.0034, 0.0073, 0.0004], ["Ga", 0.1668, 0.3366, 0.0023], ["Ga", 0.3374, 0.6741, 0.9973], ["Ga", 0.3352, 0.1669, 0.9987], ["Ga", 0.5026, 0.5011, 0.0016], ["Ga", 0.6721, 0.8355, 1.0], ["Ga", 0.5063, 0.0001, 0.9993], ["Ga", 0.6674, 0.3341, 0.0019], ["Ga", 0.832, 0.6658, 0.0006], ["Ga", 0.8361, 0.1715, 0.0009], ["N", 0.1705, 0.6716, 0.0129], ["N", 0.3346, 0.9989, 0.0117], ["N", 0.1725, 0.1722, 0.0137], ["N", 0.3358, 0.505, 0.0121], ["N", 0.504, 0.834, 0.0134], ["N", 0.4992, 0.3318, 0.0142], ["N", 0.6683, 0.6672, 0.0144], ["N", 0.8359, 0.0058, 0.0138], ["N", 0.6695, 0.1699, 0.0138], ["N", 0.8366, 0.5017, 0.0134], ["N", 0.9977, 0.8349, 0.0127], ["N", 0.002, 0.3374, 0.015], ["Ga", 0.1682, 0.6683, 0.0541], ["Ga", 0.3333, 0.9994, 0.0535], ["Ga", 0.1679, 0.1671, 0.0548], ["Ga", 0.334, 0.5019, 0.0543], ["Ga", 0.5003, 0.8332, 0.0542], ["Ga", 0.4991, 0.3324, 0.055], ["Ga", 0.6672, 0.6673, 0.0551], ["Ga", 0.8335, 0.0006, 0.0547], ["Ga", 0.6668, 0.1665, 0.0549], ["Ga", 0.834, 0.5005, 0.055], ["Ga", 0.0003, 0.8335, 0.0542], ["Ga", 0.9999, 0.3337, 0.0555], ["N", 0.0, 0.5, 0.0682], ["N", 0.1667, 0.8333, 0.0682], ["N", 0.0, 0.0, 0.0682], ["N", 0.1667, 0.3333, 0.0682], ["N", 0.3333, 0.6667, 0.0682], ["N", 0.3333, 0.1667, 0.0682], ["N", 0.5, 0.5, 0.0682], ["N", 0.6667, 0.8333, 0.0682], ["N", 0.5, 0.0, 0.0682], ["N", 0.6667, 0.3333, 0.0682], ["N", 0.8333, 0.6667, 0.0682], ["N", 0.8333, 0.1667, 0.0682], ["Ga", 0.0, 0.5, 0.1094], ["Ga", 0.1667, 0.8333, 0.1094], ["Ga", 0.0, 0.0, 0.1094], ["Ga", 0.1667, 0.3333, 0.1094], ["Ga", 0.3333, 0.6667, 0.1094], ["Ga", 0.3333, 0.1667, 0.1094], ["Ga", 0.5, 0.5, 0.1094], ["Ga", 0.6667, 0.8333, 0.1094], ["Ga", 0.5, 0.0, 0.1094], ["Ga", 0.6667, 0.3333, 0.1094], ["Ga", 0.8333, 0.6667, 0.1094], ["Ga", 0.8333, 0.1667, 0.1094], ["N", 0.1667, 0.6667, 0.1229], ["N", 0.3333, 1.0, 0.1229], ["N", 0.1667, 0.1667, 0.1229], ["N", 0.3333, 0.5, 0.1229], ["N", 0.5, 0.8333, 0.1229], ["N", 0.5, 0.3333, 0.1229], ["N", 0.6667, 0.6667, 0.1229], ["N", 0.8333, 1.0, 0.1229], ["N", 0.6667, 0.1667, 0.1229], ["N", 0.8333, 0.5, 0.1229], ["N", 0.0, 0.8333, 0.1229], ["N", 1.0, 0.3333, 0.1229], ["Ga", 0.1667, 0.6667, 0.1642], ["Ga", 0.3333, 1.0, 0.1642], ["Ga", 0.1667, 0.1667, 0.1642], ["Ga", 0.3333, 0.5, 0.1642], ["Ga", 0.5, 0.8333, 0.1642], ["Ga", 0.5, 0.3333, 0.1642], ["Ga", 0.6667, 0.6667, 0.1642], ["Ga", 0.8333, 1.0, 0.1642], ["Ga", 0.6667, 0.1667, 0.1642], ["Ga", 0.8333, 0.5, 0.1642], ["Ga", 0.0, 0.8333, 0.1642], ["Ga", 1.0, 0.3333, 0.1642], ["N", 0.0, 0.5, 0.1776], ["N", 0.1667, 0.8333, 0.1776], ["N", 0.0, 0.0, 0.1776], ["N", 0.1667, 0.3333, 0.1776], ["N", 0.3333, 0.6667, 0.1776], ["N", 0.3333, 0.1667, 0.1776], ["N", 0.5, 0.5, 0.1776], ["N", 0.6667, 0.8333, 0.1776], ["N", 0.5, 0.0, 0.1776], ["N", 0.6667, 0.3333, 0.1776], ["N", 0.8333, 0.6667, 0.1776], ["N", 0.8333, 0.1667, 0.1776], ["Ga", 0.0, 0.5, 0.2189], ["Ga", 0.1667, 0.8333, 0.2189], ["Ga", 0.0, 0.0, 0.2189], ["Ga", 0.1667, 0.3333, 0.2189], ["Ga", 0.3333, 0.6667, 0.2189], ["Ga", 0.3333, 0.1667, 0.2189], ["Ga", 0.5, 0.5, 0.2189], ["Ga", 0.6667, 0.8333, 0.2189], ["Ga", 0.5, 0.0, 0.2189], ["Ga", 0.6667, 0.3333, 0.2189], ["Ga", 0.8333, 0.6667, 0.2189], ["Ga", 0.8333, 0.1667, 0.2189], ["N", 0.1667, 0.6667, 0.2324], ["N", 0.3333, 1.0, 0.2324], ["N", 0.1667, 0.1667, 0.2324], ["N", 0.3333, 0.5, 0.2324], ["N", 0.5, 0.8333, 0.2324], ["N", 0.5, 0.3333, 0.2324], ["N", 0.6667, 0.6667, 0.2324], ["N", 0.8333, 1.0, 0.2324], ["N", 0.6667, 0.1667, 0.2324], ["N", 0.8333, 0.5, 0.2324], ["N", 0.0, 0.8333, 0.2324], ["N", 1.0, 0.3333, 0.2324], ["H", 0.3333, 1.0, 0.2538], ["H", 0.1667, 0.1667, 0.2538], ["H", 0.3333, 0.5, 0.2538], ["H", 0.5, 0.8333, 0.2538], ["H", 0.6667, 0.6667, 0.2538], ["H", 0.6667, 0.1667, 0.2538], ["H", 0.8333, 0.5, 0.2538], ["H", 0.0, 0.8333, 0.2538], ["H", 1.0, 0.3333, 0.2538], ["O", 0.9903, 0.7563, 0.8542], ["P", 0.1842, 0.7385, 0.6915], ["O", 0.8556, 0.7216, 0.6297], ["P", 0.7408, 0.0228, 0.8855], ["O", 0.9159, 0.7231, 0.7893], ["O", 0.5408, 0.1328, 0.7001], ["O", 0.9291, 0.2827, 0.7412], ["O", 0.3589, 0.6555, 0.7616], ["O", 0.1634, 0.5938, 0.6953], ["O", 0.0803, 0.9944, 0.8147], ["O", 0.1614, 0.3048, 0.632], ["O", 0.3753, 0.9101, 0.9144], ["O", 0.7228, 0.4734, 0.7072], ["O", 0.0191, 0.0348, 0.9626], ["Y", 0.5463, 0.3953, 0.8778], ["O", 0.1261, 0.8093, 0.9595], ["O", 0.6941, 0.0846, 0.7475], ["Y", 0.4749, 0.1755, 0.6615], ["O", 0.316, 0.8269, 0.6703], ["P", 0.8544, 0.6362, 0.7623], ["O", 0.0603, 0.0245, 0.907], ["O", 0.6736, 0.2826, 0.7919], ["O", 0.8684, 0.1686, 0.7894], ["O", 0.2827, 0.5837, 0.8966], ["O", 0.0236, 0.4904, 0.9611], ["Y", 0.9959, 0.9697, 0.8655], ["Y", 0.8475, 0.6775, 0.6929], ["O", 0.4762, 0.3746, 0.6712], ["O", 0.3123, 0.4296, 0.7093], ["Y", 0.7218, 0.2829, 0.7219], ["O", 0.505, 0.2749, 0.7435], ["O", 0.9778, 0.9832, 0.6248], ["P", 0.3331, 0.5227, 0.7767], ["O", 0.3092, 0.2151, 0.8032], ["O", 0.0194, 0.626, 0.8955], ["O", 0.4745, 0.1878, 0.8915], ["Y", 0.1287, 0.2611, 0.7313], ["O", 0.8686, 0.7481, 0.8965], ["O", 0.7732, 0.9702, 0.9133], ["P", 0.0038, 0.3474, 0.9507], ["O", 0.5849, 0.917, 0.8806], ["O", 0.5814, 0.5072, 0.6267], ["O", 0.5198, 0.6491, 0.916], ["O", 0.5503, 0.0186, 0.9617], ["O", 0.6902, 0.3119, 0.6308], ["O", 0.957, 0.4528, 0.6304], ["Y", 0.4337, 0.9888, 0.8674], ["P", 0.6638, 0.2612, 0.8239], ["P", 0.6553, 0.4871, 0.9507], ["O", 0.5873, 0.112, 0.8339], ["O", 0.318, 0.1493, 0.6289], ["P", 0.3181, 0.8313, 0.6376], ["O", 0.1746, 0.4102, 0.7728], ["O", 0.2819, 0.0853, 0.6854], ["O", 0.9265, 0.5513, 0.7548], ["O", 0.3355, 0.1669, 0.9592], ["O", 0.3423, 0.3896, 0.9105], ["O", 0.6952, 0.5492, 0.7635], ["Y", 0.3476, 0.0613, 0.7273], ["O", 0.0788, 0.2265, 0.6869], ["Y", 0.2023, 0.438, 0.6715], ["O", 0.0592, 0.7386, 0.6792], ["Y", 0.922, 0.3844, 0.8782], ["Y", 0.1951, 0.7134, 0.9306], ["O", 0.8282, 0.1881, 0.6292], ["Y", 0.5153, 0.4534, 0.7202], ["O", 0.3194, 0.701, 0.6276], ["O", 0.6474, 0.4701, 0.9193], ["O", 0.1902, 0.172, 0.852], ["O", 0.4093, 0.5486, 0.6514], ["O", 0.7923, 0.6239, 0.9601], ["O", 0.3713, 0.5446, 0.808], ["Y", 0.1836, 0.1932, 0.9341], ["P", 0.3952, 0.5399, 0.8997], ["O", 0.2954, 0.7885, 0.8469], ["Y", 0.4762, 0.1246, 0.9348], ["P", 0.2272, 0.114, 0.8264], ["Y", 0.5208, 0.3587, 0.7864], ["O", 0.1252, 0.6099, 0.8015], ["O", 0.4201, 0.4636, 0.763], ["P", 0.916, 0.6602, 0.88], ["O", 0.5846, 0.3404, 0.8337], ["O", 0.8679, 0.2259, 0.9623], ["P", 0.842, 0.1392, 0.7578], ["O", 0.1967, 0.8727, 0.7723], ["O", 0.1852, 0.1049, 0.7415], ["O", 0.4548, 0.9678, 0.6298], ["O", 0.9141, 0.053, 0.7497], ["O", 0.6962, 0.8336, 0.9623], ["O", 0.293, 0.0262, 0.8364], ["O", 0.827, 0.3157, 0.6739], ["Y", 0.8783, 0.8663, 0.9362], ["O", 0.8953, 0.7508, 0.7382], ["O", 0.6592, 0.3544, 0.9621], ["Y", 0.171, 0.6749, 0.7574], ["Y", 0.1389, 0.1148, 0.659], ["Y", 0.5432, 0.8459, 0.934], ["P", 0.525, 0.5162, 0.6563], ["Y", 0.1449, 0.802, 0.818], ["O", 0.6371, 0.6258, 0.6759], ["Y", 0.992, 0.3828, 0.8049], ["O", 0.8154, 0.3379, 0.8353], ["O", 0.2388, 0.8212, 0.7185], ["O", 0.1327, 0.3363, 0.9621], ["Y", 0.2882, 0.5933, 0.846], ["O", 0.3464, 0.7016, 0.9591], ["O", 0.8354, 0.0233, 0.8619], ["P", 0.8509, 0.8538, 0.6393], ["O", 0.7958, 0.5157, 0.8715], ["O", 0.1894, 0.8341, 0.6269], ["O", 0.0126, 0.3479, 0.919], ["O", 0.7579, 0.1686, 0.8893], ["P", 0.829, 0.3169, 0.6425], ["O", 0.5281, 0.489, 0.9631], ["O", 0.0776, 0.4184, 0.8477], ["Y", 0.0322, 0.9475, 0.7674], ["O", 0.8887, 0.8836, 0.6701], ["O", 0.4424, 0.5324, 0.8686], ["O", 0.7152, 0.8458, 0.6289]]}, "structure_after_r2scan": {"lattice_angstrom": [[9.567, 5.524, 0.0], [-9.567, 5.524, 0.0], [0.0, 0.0, 47.464]], "sites_fractional": [["Ga", 0.9944, 0.4919, 0.5919], ["Ga", 0.1645, 0.831, 0.5882], ["Ga", 0.0006, 0.0005, 0.5867], ["Ga", 0.1657, 0.3263, 0.5948], ["Ga", 0.3312, 0.6626, 0.5899], ["Ga", 0.329, 0.1621, 0.5919], ["Ga", 0.5048, 0.4979, 0.5918], ["Ga", 0.6702, 0.8328, 0.5908], ["Ga", 0.4967, 0.9971, 0.5897], ["Ga", 0.6641, 0.3306, 0.5919], ["Ga", 0.8316, 0.6668, 0.5914], ["Ga", 0.834, 0.1663, 0.5909], ["N", 0.1609, 0.6589, 0.5775], ["N", 0.3324, 0.9971, 0.5763], ["N", 0.167, 0.1663, 0.5767], ["N", 0.335, 0.4968, 0.5797], ["N", 0.5015, 0.831, 0.5783], ["N", 0.499, 0.3289, 0.578], ["N", 0.6671, 0.6666, 0.577], ["N", 0.8314, 0.001, 0.5767], ["N", 0.6639, 0.1634, 0.5778], ["N", 0.8306, 0.4993, 0.5788], ["N", 0.9988, 0.8302, 0.5763], ["N", 0.0021, 0.3315, 0.5779], ["Ga", 0.1651, 0.6648, 0.5363], ["Ga", 0.3335, 0.0008, 0.5359], ["Ga", 0.1678, 0.1681, 0.5362], ["Ga", 0.3333, 0.4983, 0.5374], ["Ga", 0.5007, 0.8333, 0.5365], ["Ga", 0.4999, 0.3324, 0.5369], ["Ga", 0.6667, 0.6665, 0.5363], ["Ga", 0.8324, 0.0006, 0.5359], ["Ga", 0.6664, 0.1665, 0.5365], ["Ga", 0.833, 0.5001, 0.537], ["Ga", 0.9996, 0.8323, 0.5356], ["Ga", 0.0013, 0.3332, 0.537], ["N", 0.0, 0.5, 0.5229], ["N", 0.1667, 0.8333, 0.5229], ["N", 0.0, 0.0, 0.5229], ["N", 0.1667, 0.3333, 0.5229], ["N", 0.3333, 0.6667, 0.5229], ["N", 0.3333, 0.1667, 0.5229], ["N", 0.5, 0.5, 0.5229], ["N", 0.6667, 0.8333, 0.5229], ["N", 0.5, 0.0, 0.5229], ["N", 0.6667, 0.3333, 0.5229], ["N", 0.8333, 0.6667, 0.5229], ["N", 0.8333, 0.1667, 0.5229], ["Ga", 0.0, 0.5, 0.4817], ["Ga", 0.1667, 0.8333, 0.4817], ["Ga", 0.0, 0.0, 0.4817], ["Ga", 0.1667, 0.3333, 0.4817], ["Ga", 0.3333, 0.6667, 0.4817], ["Ga", 0.3333, 0.1667, 0.4817], ["Ga", 0.5, 0.5, 0.4817], ["Ga", 0.6667, 0.8333, 0.4817], ["Ga", 0.5, 0.0, 0.4817], ["Ga", 0.6667, 0.3333, 0.4817], ["Ga", 0.8333, 0.6667, 0.4817], ["Ga", 0.8333, 0.1667, 0.4817], ["N", 0.1667, 0.6667, 0.4682], ["N", 0.3333, 1.0, 0.4682], ["N", 0.1667, 0.1667, 0.4682], ["N", 0.3333, 0.5, 0.4682], ["N", 0.5, 0.8333, 0.4682], ["N", 0.5, 0.3333, 0.4682], ["N", 0.6667, 0.6667, 0.4682], ["N", 0.8333, 1.0, 0.4682], ["N", 0.6667, 0.1667, 0.4682], ["N", 0.8333, 0.5, 0.4682], ["N", 0.0, 0.8333, 0.4682], ["N", 1.0, 0.3333, 0.4682], ["Ga", 0.1667, 0.6667, 0.427], ["Ga", 0.3333, 1.0, 0.427], ["Ga", 0.1667, 0.1667, 0.427], ["Ga", 0.3333, 0.5, 0.427], ["Ga", 0.5, 0.8333, 0.427], ["Ga", 0.5, 0.3333, 0.427], ["Ga", 0.6667, 0.6667, 0.427], ["Ga", 0.8333, 1.0, 0.427], ["Ga", 0.6667, 0.1667, 0.427], ["Ga", 0.8333, 0.5, 0.427], ["Ga", 0.0, 0.8333, 0.427], ["Ga", 1.0, 0.3333, 0.427], ["N", 0.0, 0.5, 0.4135], ["N", 0.1667, 0.8333, 0.4135], ["N", 0.0, 0.0, 0.4135], ["N", 0.1667, 0.3333, 0.4135], ["N", 0.3333, 0.6667, 0.4135], ["N", 0.3333, 0.1667, 0.4135], ["N", 0.5, 0.5, 0.4135], ["N", 0.6667, 0.8333, 0.4135], ["N", 0.5, 0.0, 0.4135], ["N", 0.6667, 0.3333, 0.4135], ["N", 0.8333, 0.6667, 0.4135], ["N", 0.8333, 0.1667, 0.4135], ["Ga", 0.0, 0.5, 0.3723], ["Ga", 0.1667, 0.8333, 0.3723], ["Ga", 0.0, 0.0, 0.3723], ["Ga", 0.1667, 0.3333, 0.3723], ["Ga", 0.3333, 0.6667, 0.3723], ["Ga", 0.3333, 0.1667, 0.3723], ["Ga", 0.5, 0.5, 0.3723], ["Ga", 0.6667, 0.8333, 0.3723], ["Ga", 0.5, 0.0, 0.3723], ["Ga", 0.6667, 0.3333, 0.3723], ["Ga", 0.8333, 0.6667, 0.3723], ["Ga", 0.8333, 0.1667, 0.3723], ["N", 0.1667, 0.6667, 0.3588], ["N", 0.3333, 1.0, 0.3588], ["N", 0.1667, 0.1667, 0.3588], ["N", 0.3333, 0.5, 0.3588], ["N", 0.5, 0.8333, 0.3588], ["N", 0.5, 0.3333, 0.3588], ["N", 0.6667, 0.6667, 0.3588], ["N", 0.8333, 1.0, 0.3588], ["N", 0.6667, 0.1667, 0.3588], ["N", 0.8333, 0.5, 0.3588], ["N", 0.0, 0.8333, 0.3588], ["N", 1.0, 0.3333, 0.3588], ["H", 0.3333, 1.0, 0.3373], ["H", 0.1667, 0.1667, 0.3373], ["H", 0.3333, 0.5, 0.3373], ["H", 0.5, 0.8333, 0.3373], ["H", 0.6667, 0.6667, 0.3373], ["H", 0.6667, 0.1667, 0.3373], ["H", 0.8333, 0.5, 0.3373], ["H", 0.0, 0.8333, 0.3373], ["H", 1.0, 0.3333, 0.3373], ["Ga", 0.0044, 0.5049, 0.0015], ["Ga", 0.1614, 0.8333, 0.997], ["Ga", 0.0018, 0.0071, 0.0003], ["Ga", 0.1652, 0.3365, 0.002], ["Ga", 0.3356, 0.6745, 0.9974], ["Ga", 0.3333, 0.167, 0.9989], ["Ga", 0.5013, 0.5012, 0.0018], ["Ga", 0.6701, 0.8352, 0.9999], ["Ga", 0.5046, 0.0003, 0.9995], ["Ga", 0.6663, 0.3346, 0.002], ["Ga", 0.8309, 0.6659, 0.0005], ["Ga", 0.8345, 0.1716, 0.0008], ["N", 0.1689, 0.6711, 0.0132], ["N", 0.3329, 0.9989, 0.0119], ["N", 0.1709, 0.1724, 0.0137], ["N", 0.3343, 0.5048, 0.0121], ["N", 0.5027, 0.8342, 0.0135], ["N", 0.4983, 0.332, 0.0144], ["N", 0.6674, 0.6672, 0.0145], ["N", 0.8345, 0.006, 0.0137], ["N", 0.6687, 0.1706, 0.0139], ["N", 0.8358, 0.502, 0.0134], ["N", 0.996, 0.835, 0.0129], ["N", 0.0009, 0.3373, 0.0151], ["Ga", 0.168, 0.6683, 0.0541], ["Ga", 0.333, 0.9993, 0.0535], ["Ga", 0.1677, 0.1672, 0.0547], ["Ga", 0.3336, 0.5018, 0.0542], ["Ga", 0.5002, 0.8332, 0.0542], ["Ga", 0.4989, 0.3324, 0.055], ["Ga", 0.6672, 0.6674, 0.055], ["Ga", 0.8333, 0.0006, 0.0546], ["Ga", 0.6667, 0.1666, 0.0548], ["Ga", 0.834, 0.5006, 0.0549], ["Ga", 0.9999, 0.8335, 0.0541], ["Ga", 0.9997, 0.3336, 0.0555], ["N", 0.0, 0.5, 0.0682], ["N", 0.1667, 0.8333, 0.0682], ["N", 0.0, 0.0, 0.0682], ["N", 0.1667, 0.3333, 0.0682], ["N", 0.3333, 0.6667, 0.0682], ["N", 0.3333, 0.1667, 0.0682], ["N", 0.5, 0.5, 0.0682], ["N", 0.6667, 0.8333, 0.0682], ["N", 0.5, 0.0, 0.0682], ["N", 0.6667, 0.3333, 0.0682], ["N", 0.8333, 0.6667, 0.0682], ["N", 0.8333, 0.1667, 0.0682], ["Ga", 0.0, 0.5, 0.1094], ["Ga", 0.1667, 0.8333, 0.1094], ["Ga", 0.0, 0.0, 0.1094], ["Ga", 0.1667, 0.3333, 0.1094], ["Ga", 0.3333, 0.6667, 0.1094], ["Ga", 0.3333, 0.1667, 0.1094], ["Ga", 0.5, 0.5, 0.1094], ["Ga", 0.6667, 0.8333, 0.1094], ["Ga", 0.5, 0.0, 0.1094], ["Ga", 0.6667, 0.3333, 0.1094], ["Ga", 0.8333, 0.6667, 0.1094], ["Ga", 0.8333, 0.1667, 0.1094], ["N", 0.1667, 0.6667, 0.1229], ["N", 0.3333, 1.0, 0.1229], ["N", 0.1667, 0.1667, 0.1229], ["N", 0.3333, 0.5, 0.1229], ["N", 0.5, 0.8333, 0.1229], ["N", 0.5, 0.3333, 0.1229], ["N", 0.6667, 0.6667, 0.1229], ["N", 0.8333, 1.0, 0.1229], ["N", 0.6667, 0.1667, 0.1229], ["N", 0.8333, 0.5, 0.1229], ["N", 0.0, 0.8333, 0.1229], ["N", 1.0, 0.3333, 0.1229], ["Ga", 0.1667, 0.6667, 0.1642], ["Ga", 0.3333, 1.0, 0.1642], ["Ga", 0.1667, 0.1667, 0.1642], ["Ga", 0.3333, 0.5, 0.1642], ["Ga", 0.5, 0.8333, 0.1642], ["Ga", 0.5, 0.3333, 0.1642], ["Ga", 0.6667, 0.6667, 0.1642], ["Ga", 0.8333, 1.0, 0.1642], ["Ga", 0.6667, 0.1667, 0.1642], ["Ga", 0.8333, 0.5, 0.1642], ["Ga", 0.0, 0.8333, 0.1642], ["Ga", 1.0, 0.3333, 0.1642], ["N", 0.0, 0.5, 0.1776], ["N", 0.1667, 0.8333, 0.1776], ["N", 0.0, 0.0, 0.1776], ["N", 0.1667, 0.3333, 0.1776], ["N", 0.3333, 0.6667, 0.1776], ["N", 0.3333, 0.1667, 0.1776], ["N", 0.5, 0.5, 0.1776], ["N", 0.6667, 0.8333, 0.1776], ["N", 0.5, 0.0, 0.1776], ["N", 0.6667, 0.3333, 0.1776], ["N", 0.8333, 0.6667, 0.1776], ["N", 0.8333, 0.1667, 0.1776], ["Ga", 0.0, 0.5, 0.2189], ["Ga", 0.1667, 0.8333, 0.2189], ["Ga", 0.0, 0.0, 0.2189], ["Ga", 0.1667, 0.3333, 0.2189], ["Ga", 0.3333, 0.6667, 0.2189], ["Ga", 0.3333, 0.1667, 0.2189], ["Ga", 0.5, 0.5, 0.2189], ["Ga", 0.6667, 0.8333, 0.2189], ["Ga", 0.5, 0.0, 0.2189], ["Ga", 0.6667, 0.3333, 0.2189], ["Ga", 0.8333, 0.6667, 0.2189], ["Ga", 0.8333, 0.1667, 0.2189], ["N", 0.1667, 0.6667, 0.2324], ["N", 0.3333, 1.0, 0.2324], ["N", 0.1667, 0.1667, 0.2324], ["N", 0.3333, 0.5, 0.2324], ["N", 0.5, 0.8333, 0.2324], ["N", 0.5, 0.3333, 0.2324], ["N", 0.6667, 0.6667, 0.2324], ["N", 0.8333, 1.0, 0.2324], ["N", 0.6667, 0.1667, 0.2324], ["N", 0.8333, 0.5, 0.2324], ["N", 0.0, 0.8333, 0.2324], ["N", 1.0, 0.3333, 0.2324], ["H", 0.3333, 1.0, 0.2538], ["H", 0.1667, 0.1667, 0.2538], ["H", 0.3333, 0.5, 0.2538], ["H", 0.5, 0.8333, 0.2538], ["H", 0.6667, 0.6667, 0.2538], ["H", 0.6667, 0.1667, 0.2538], ["H", 0.8333, 0.5, 0.2538], ["H", 0.0, 0.8333, 0.2538], ["H", 1.0, 0.3333, 0.2538], ["O", 0.9867, 0.7558, 0.8552], ["P", 0.183, 0.734, 0.6919], ["O", 0.8561, 0.7177, 0.6298], ["P", 0.7342, 0.0231, 0.8863], ["O", 0.9216, 0.7234, 0.7925], ["O", 0.5342, 0.1252, 0.7012], ["O", 0.9241, 0.275, 0.7393], ["O", 0.3728, 0.6678, 0.7626], ["O", 0.1653, 0.5904, 0.6948], ["O", 0.0734, 0.9917, 0.8154], ["O", 0.1588, 0.3017, 0.6321], ["O", 0.3677, 0.9124, 0.9157], ["O", 0.7263, 0.4715, 0.7101], ["O", 0.0162, 0.033, 0.9627], ["Y", 0.539, 0.3967, 0.8779], ["O", 0.1188, 0.8039, 0.9601], ["O", 0.6909, 0.081, 0.7493], ["Y", 0.4683, 0.1622, 0.6622], ["O", 0.3139, 0.8262, 0.6707], ["P", 0.8596, 0.6277, 0.7667], ["O", 0.0535, 0.022, 0.9069], ["O", 0.6539, 0.2668, 0.7925], ["O", 0.875, 0.1825, 0.7891], ["O", 0.2701, 0.5811, 0.8957], ["O", 0.0217, 0.489, 0.9615], ["Y", 0.9861, 0.9663, 0.8655], ["Y", 0.847, 0.6733, 0.6952], ["O", 0.4784, 0.3668, 0.6713], ["O", 0.3119, 0.4252, 0.7087], ["Y", 0.7166, 0.2732, 0.7222], ["O", 0.4976, 0.2705, 0.7441], ["O", 0.977, 0.9795, 0.6254], ["P", 0.3357, 0.5279, 0.7761], ["O", 0.297, 0.2164, 0.8036], ["O", 0.0076, 0.6216, 0.8967], ["O", 0.465, 0.1905, 0.8928], ["Y", 0.127, 0.2605, 0.7316], ["O", 0.859, 0.745, 0.8969], ["O", 0.7693, 0.9734, 0.9142], ["P", 0.0013, 0.3466, 0.9505], ["O", 0.5763, 0.9208, 0.8832], ["O", 0.5838, 0.5015, 0.6267], ["O", 0.5067, 0.6478, 0.9157], ["O", 0.5472, 0.0194, 0.9622], ["O", 0.6837, 0.3047, 0.631], ["O", 0.9513, 0.4488, 0.6307], ["Y", 0.4241, 0.9905, 0.8693], ["P", 0.6529, 0.2552, 0.8246], ["P", 0.6522, 0.4877, 0.9508], ["O", 0.5829, 0.1097, 0.8365], ["O", 0.3146, 0.144, 0.6292], ["P", 0.3159, 0.8273, 0.6379], ["O", 0.1751, 0.4274, 0.7702], ["O", 0.2762, 0.0774, 0.686], ["O", 0.932, 0.5391, 0.7626], ["O", 0.3319, 0.1673, 0.9597], ["O", 0.3323, 0.3892, 0.91], ["O", 0.7012, 0.5427, 0.768], ["Y", 0.3413, 0.0564, 0.7287], ["O", 0.0779, 0.2242, 0.6872], ["Y", 0.2041, 0.435, 0.6714], ["O", 0.0562, 0.7326, 0.6802], ["Y", 0.9188, 0.3856, 0.8775], ["Y", 0.1891, 0.712, 0.9305], ["O", 0.8251, 0.1842, 0.6296], ["Y", 0.511, 0.4451, 0.7199], ["O", 0.3176, 0.6964, 0.6284], ["O", 0.6432, 0.471, 0.9195], ["O", 0.177, 0.1729, 0.8523], ["O", 0.4117, 0.5409, 0.6512], ["O", 0.7891, 0.6239, 0.9604], ["O", 0.368, 0.5379, 0.8075], ["Y", 0.1801, 0.1911, 0.9335], ["P", 0.3837, 0.5392, 0.8989], ["O", 0.2868, 0.7917, 0.8497], ["Y", 0.4745, 0.1278, 0.9355], ["P", 0.2177, 0.116, 0.8271], ["Y", 0.5113, 0.3541, 0.787], ["O", 0.147, 0.6237, 0.8039], ["O", 0.4182, 0.4641, 0.762], ["P", 0.9079, 0.6583, 0.8805], ["O", 0.573, 0.3342, 0.8343], ["O", 0.8657, 0.2252, 0.9624], ["P", 0.8411, 0.1387, 0.7581], ["O", 0.2003, 0.8783, 0.7729], ["O", 0.1802, 0.1023, 0.7422], ["O", 0.4527, 0.9637, 0.6301], ["O", 0.9104, 0.0487, 0.7516], ["O", 0.6897, 0.8317, 0.9623], ["O", 0.2885, 0.0338, 0.8377], ["O", 0.8189, 0.3099, 0.6741], ["Y", 0.8723, 0.8669, 0.9361], ["O", 0.904, 0.7351, 0.741], ["O", 0.6557, 0.3549, 0.9624], ["Y", 0.1825, 0.6816, 0.7594], ["Y", 0.1365, 0.1115, 0.6598], ["Y", 0.5373, 0.8462, 0.9339], ["P", 0.5271, 0.5085, 0.6563], ["Y", 0.1463, 0.8091, 0.8194], ["O", 0.6379, 0.6166, 0.6764], ["Y", 0.9834, 0.3981, 0.8034], ["O", 0.8068, 0.3391, 0.8347], ["O", 0.2372, 0.8158, 0.719], ["O", 0.1295, 0.3338, 0.962], ["Y", 0.2811, 0.5974, 0.8442], ["O", 0.3415, 0.7033, 0.9595], ["O", 0.8214, 0.014, 0.8623], ["P", 0.8505, 0.8486, 0.6397], ["O", 0.7881, 0.5154, 0.8712], ["O", 0.187, 0.8295, 0.6273], ["O", 0.0087, 0.3482, 0.9189], ["O", 0.7578, 0.1715, 0.8895], ["P", 0.8234, 0.3122, 0.6427], ["O", 0.5255, 0.4899, 0.9634], ["O", 0.0693, 0.4244, 0.8461], ["Y", 0.0298, 0.9437, 0.7682], ["O", 0.8863, 0.8763, 0.6706], ["O", 0.4337, 0.5327, 0.8681], ["O", 0.7146, 0.8408, 0.6294]]}, "definitions": "The barrier for holes is the channel's valence edge less the insulator's, and that for electrons is the insulator's conduction edge less the channel's. By our own rule, the glass's valence edge passes over one filled level for every 20 anions, which in oxides usually puts it 0.2 to 0.7 eV under the highest, and with nitrogen can put it further. Its conduction edge passes over up to as many empty levels that are spread over fewer than ten atoms.", "run_times": ["r²SCAN and HSE06 on the channel's crystal (4 atoms): 11 s on 16 vCPUs (Intel Xeon).", "melt, quench and vibrations of the glass with PET-MAD, 6 runs (104 atoms): 1,890 to 2,633 s each on 4 vCPUs (AMD EPYC).", "r²SCAN relaxation of the glass in the DFT code, 6 runs (104 atoms): 141 to 347 s each on 16 vCPUs (AMD EPYC, Intel Xeon).", "levels of the glass in the DFT code, once with HSE06 and twice with dielectric-dependent PBE0, 6 runs (104 atoms): 183 to 404 s each on 16 vCPUs (AMD EPYC, Intel Xeon).", "melt and quench of the insulator on the channel with PET-MAD, 10 runs (287 atoms): 1,027 to 2,068 s each on 16 vCPUs (AMD EPYC).", "r²SCAN relaxation of the stack in the DFT code, 10 runs (377 atoms): 398 to 692 s each on 16 vCPUs (AMD EPYC, Intel Xeon)."]}